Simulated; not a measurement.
{"formula": "FrCoVF6", "space_group": "C2/m", "property": "magnetic ground state among collinear orders", "method": {"name": "r²SCAN+U (U = 2.3 eV on Co and 1 eV on V)", "program": "dft", "known_error": "On oxides and halides with a U in our tests, it told rightly whether a magnet has a net moment or is an antiferromagnet in 158 of 184, missed measured ordered moments by 0.3 μB on average, and gave an order to 10 of 11 that really have none."}, "notes": ["The moments are spins alone, and a site's is that within a sphere whose radius is about 0.4 of its atom's shortest bond.", "A label such as V1 counts that element's sites, in the structure's order.", "The values with spin–orbit coupling rest on a further run, with no atom moved and the spins started along c. All the others leave it out.", "Nearly all the compounds of Fr from which the hull is built are copies of like elements' compounds, so a missing competing phase is likelier than usual.", "In our tests on five chlorides and bromides, the gap in r²SCAN with a U was up to 1.5 eV too narrow. We have tested no fluoride, whose gap may be several eV too narrow.", "With a U, an order of the d orbitals can distort a crystal far more than it really does."], "caution": "Some of these results are doubtful; see the notes after them.", "values": {"magnetic_order": "ferrimagnetic", "kind_of_order_is_decided_in_this_method": true, "net_moment_μB_per_formula_unit": 1.0, "magnetisation_T": 0.081, "site_moments_μB": {"Co": 2.63, "V1": -1.52, "V2": -1.52, "F2": 0.06, "F1": -0.03}, "with_spin_orbit": {"sizes_of_spin_moments_μB": {"Co": 2.63, "V": 1.52}, "net_spin_moment_μB_per_formula_unit": 1.0}, "without_it_on_the_same_k_points": {"sizes_of_spin_moments_μB": {"Co": 2.63, "V": 1.52}, "net_spin_moment_μB_per_formula_unit": 1.0}, "list_of_orders": [{"order": "the ground state's order (spins opposed in none of the Co–Co pairs at 3.68 Å, all of the Co–V1 pairs at 3.71 Å, all of the Co–V2 pairs at 3.72 Å and none of the V1–V2 pairs at 6.42 Å)", "energy_meV_per_magnetic_atom": -6.4}, {"order": "spins opposed in all of the Co–Co pairs at 3.68 Å, half of the Co–V1 pairs at 3.71 Å, half of the Co–V2 pairs at 3.72 Å and all of the V1–V2 pairs at 6.42 Å", "energy_meV_per_magnetic_atom": -5.5}, {"order": "spins opposed in all of the Co–Co pairs at 3.68 Å, half of the Co–V1 pairs at 3.71 Å, half of the Co–V2 pairs at 3.72 Å and none of the V1–V2 pairs at 6.42 Å", "energy_meV_per_magnetic_atom": -5.4}, {"order": "parallel spins", "energy_meV_per_magnetic_atom": 0}]}, "structure": {"cell": {"a": 12.878, "b": 7.361, "c": 7.492, "beta": 125.45}, "sites": [["Fr", "4i", 0.3782, 0, 0.631], ["Co", "4e", 0.25, 0.25, 0], ["V", "2a", 0, 0, 0], ["V", "2c", 0, 0, 0.5], ["F", "4i", 0.0645, 0, 0.3144], ["F", "4i", 0.3233, 0, 0.0681], ["F", "8j", 0.1224, 0.1856, 0.0711], ["F", "8j", 0.1224, 0.1857, 0.6738]], "relaxed_in": "r²SCAN+U (U = 2.3 eV on Co and 1 eV on V)", "starting_structure": "a guess, made by putting other elements into another crystal's structure, with its cell estimated from like compounds, by learned potentials and a fit to DFT's volumes"}, "ground_state": {"method": "r²SCAN+U", "program": "dft", "energy_above_hull_meV_per_atom": 0}, "notes_on_the_results": {"notes": ["By their coarse meshes of k-points, the list's energies can be several meV off.", "The crystal's relaxation began in space group Imma with 18 atoms in the primitive cell, and didn't keep that symmetry.", "Spins are parallel out to 3.68 Å, and opposed in all of the Co–V1 pairs at 3.71 Å and in all of the Co–V2 pairs at 3.71 Å. The pairs that F bridges at over 140° are V–F–V at 3.75 Å (140°), all parallel.", "This is the lowest state found from 15 collinear starts. The list's distances and energies, per Co or V atom, are from rougher runs with fewer k-points, on the structure relaxed from parallel spins. With the two compared states relaxed and with the full k-points, this state lies 6.8 meV per Co or V atom below parallel spins. The list leaves out further states, from −5.3 up.", "The electrons with a U may settle in several states, and this is the lowest that a search found in this cell. The orbitals with a U have less symmetry than the starting structure, and the atoms were free to follow."]}}